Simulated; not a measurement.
{"formula": "BiCuOTe", "space_group": "P4/nmm", "property": "phonon spectrum", "method": {"name": "harmonic phonons by finite displacements in r²SCAN", "program": "The DFT code for the forces and phonopy 4.13 for the interpolation, with our own scripts for the force constants and sums", "known_error": "In our tests on crystals that r²SCAN makes metals without moments, the entropy at 298 K was typically 2% from the measured one and at worst 13% too low (13 crystals), the highest optical frequency at Γ, without any longitudinal shift, typically 4% and at worst 14% (14), and the zone's boundary wasn't tested."}, "notes": ["The force constants are from frozen waves at 7 distinct wavevectors, on a superlattice that is at least 11 Å across. The softest waves were calculated again with more k-points.", "The electrons are smeared by 0.15 eV, which weakens any anomaly that comes from the Fermi surface.", "The sums over the modes are given whether or not the crystal survives to each temperature, and leave out anharmonicity, thermal expansion and the electrons' part.", "The k-points can move a metal's low modes far: in our tests a denser mesh raised one by half in one metal, and made a large imaginary one real in another.", "An instability that the Fermi surface causes between the calculated wavevectors could be missed, as could a weak one to a uniform strain.", "The Debye temperature is that of a Debye spectrum with the same mean frequency, and can lie far from the usual one, which rests on the sound waves.", "A negative frequency is an imaginary one.", "Wavevectors q are in the reciprocal axes of the conventional cell.", "The vibrations are calculated without spin–orbit coupling, which can shift them with such heavy atoms.", "The remaining notes are on the crystal's structure and ground state.", "r²SCAN puts Cu's and Ag's filled d levels too high, so such a compound's gap is typically 0.6 to 1.1 eV too narrow, and can close."], "caution": "Some of these results are doubtful; see the notes after them.", "values": {"has_imaginary_modes": null, "highest_frequency_cm-1": 440, "optical_frequencies_at_gamma_cm-1": [31, 31, 46, 46, 56, 56, 66, 102, 102, 118, 129, 129, 133, 145, 147, 217, 217, 335, 372, 374, 374], "frequencies_at_zone_boundary_cm-1": {"Z": [3, 3, 34, 34, 50, 52, 52, 53, 53, 59, 112, 112, 120, 122, 122, 135, 142, 169, 218, 218, 333, 375, 375, 440], "R": [30, 30, 49, 49, 53, 53, 61, 61, 87, 87, 118, 118, 124, 124, 138, 138, 154, 154, 312, 312, 313, 313, 351, 351], "A": [31, 31, 57, 57, 68, 68, 80, 80, 94, 94, 129, 129, 146, 146, 147, 147, 152, 152, 236, 236, 272, 272, 396, 396], "X": [34, 34, 49, 49, 51, 51, 55, 55, 86, 86, 118, 118, 127, 127, 139, 139, 151, 151, 310, 310, 315, 315, 347, 347], "M": [41, 41, 53, 53, 68, 68, 79, 79, 94, 94, 127, 127, 147, 147, 148, 148, 153, 153, 236, 236, 272, 272, 403, 403]}, "dispersion_cm-1": {"(ζ, 0, 0)": {"ζ = 0": [0, 0, 0, 31, 31, 46, 46, 56, 56, 66, 102, 102, 118, 129, 129, 133, 145, 147, 217, 217, 335, 372, 374, 374], "ζ = 1/8*": [-13, 14, 35, 40, 47, 47, 53, 54, 61, 71, 104, 107, 121, 128, 130, 134, 138, 150, 228, 232, 335, 356, 371, 378], "ζ = 1/4*": [15, 22, 47, 49, 51, 54, 56, 59, 69, 94, 101, 113, 124, 126, 134, 134, 138, 155, 256, 268, 330, 334, 359, 375], "ζ = 3/8*": [28, 38, 42, 48, 51, 54, 54, 62, 78, 94, 115, 116, 122, 129, 137, 138, 145, 156, 287, 301, 313, 334, 340, 365], "ζ = 1/2": [34, 34, 49, 49, 51, 51, 55, 55, 86, 86, 118, 118, 127, 127, 139, 139, 151, 151, 310, 310, 315, 315, 347, 347]}, "(ζ, ζ, 0)": {"ζ = 0": [0, 0, 0, 31, 31, 46, 46, 56, 56, 66, 102, 102, 118, 129, 129, 133, 145, 147, 217, 217, 335, 372, 374, 374], "ζ = 1/8*": [-13, 24, 42, 43, 51, 53, 56, 56, 68, 73, 101, 114, 124, 129, 131, 132, 136, 151, 210, 272, 334, 344, 362, 383], "ζ = 1/4*": [32, 39, 44, 47, 60, 60, 66, 71, 74, 98, 106, 122, 130, 135, 137, 138, 138, 153, 203, 297, 322, 324, 356, 394], "ζ = 3/8*": [30, 41, 49, 60, 64, 67, 73, 74, 88, 95, 126, 128, 135, 140, 147, 148, 149, 152, 216, 269, 273, 296, 396, 401], "ζ = 1/2": [41, 41, 53, 53, 68, 68, 79, 79, 94, 94, 127, 127, 147, 147, 148, 148, 153, 153, 236, 236, 272, 272, 403, 403]}, "(0, 0, ζ)": {"ζ = 0": [0, 0, 0, 31, 31, 46, 46, 56, 56, 66, 102, 102, 118, 129, 129, 133, 145, 147, 217, 217, 335, 372, 374, 374], "ζ = 1/8*": [4, 4, 16, 32, 32, 47, 47, 56, 56, 68, 103, 103, 118, 128, 128, 131, 144, 152, 217, 217, 335, 375, 375, 383], "ζ = 1/4*": [5, 5, 30, 32, 32, 48, 48, 55, 55, 68, 106, 106, 119, 126, 126, 130, 143, 160, 217, 217, 334, 375, 375, 408], "ζ = 3/8*": [4, 4, 34, 34, 43, 51, 51, 54, 54, 64, 110, 110, 119, 123, 123, 133, 142, 166, 218, 218, 333, 375, 375, 431], "ζ = 1/2": [3, 3, 34, 34, 50, 52, 52, 53, 53, 59, 112, 112, 120, 122, 122, 135, 142, 169, 218, 218, 333, 375, 375, 440]}}, "density_of_states": {"bin_width_cm-1": 25, "percent_of_modes": [1, 13, 20, 7, 8, 20, 5, 0, 2, 2, 2, 3, 5, 4, 3, 4, 0, 0]}, "mean_frequency_cm-1": 148, "mean_frequency_by_element_cm-1": {"Bi": 79, "Cu": 98, "O": 314, "Te": 102}, "debye_temperature_of_the_mean_frequency_K": 284, "widest_gap_cm-1": 34, "branch_groups": [{"branches": 18, "range_cm-1": [0, 169], "kinetic_energy_percent": {"Cu": 33, "Te": 33, "Bi": 33}}, {"branches": 6, "range_cm-1": [203, 440], "kinetic_energy_percent": {"O": 98}}], "zero_point_energy_meV_per_atom": 27.5, "vibrational_free_energy_meV_per_atom": {"50 K": 26, "100 K": 19, "200 K": -7, "298 K": -44, "600 K": -201, "1000 K": -469}, "vibrational_entropy_J_per_K_mol_atoms": {"50 K": 8.0, "100 K": 17.9, "200 K": 31.7, "298 K": 40.8, "600 K": 57.7, "1000 K": 70.3}, "isochoric_heat_capacity_J_per_K_mol_atoms": {"50 K": 11.1, "100 K": 17.4, "200 K": 22.0, "298 K": 23.5, "600 K": 24.6, "1000 K": 24.8}, "isochoric_specific_heat_at_298_K_J_per_g_K": 0.226, "mean_on_site_force_constant_N_per_m": {"Bi": 102, "Cu": 42, "O": 97, "Te": 93}, "rms_displacement_along_one_axis_at_298_K_Å": null, "rms_displacement_along_one_axis_at_0_K_Å": null, "rms_displacement_by_axis_at_298_K_Å": null}, "structure": {"origin_choice": 2, "cell": {"a": 4.026, "c": 9.644}, "sites": [["Bi", "2c", 0.25, 0.25, 0.3741], ["Cu", "2a", 0.75, 0.25, 0], ["O", "2b", 0.75, 0.25, 0.5], ["Te", "2c", 0.25, 0.25, 0.8219]], "relaxed_in": "r²SCAN", "starting_structure": "a calculated one from the Materials Project"}, "ground_state": {"method": "r²SCAN", "program": "dft", "energy_above_hull_meV_per_atom": 24, "magnetic_order": "none"}, "notes_on_the_results": {"notes": ["No mode is imaginary at the wavevectors that were calculated. Between them the interpolation dips to 14i cm⁻¹ in a few modes, which is probably its own error. Calculated directly at q = (1/6, 0, 0), where it gave 13i, the lowest mode is 18 cm⁻¹.", "The mode of 3 cm⁻¹ at Z is within the calculation's noise of zero, and so might be imaginary.", "The zone's boundary is listed only where a wave doubles the cell. The softest mode there has 78% of its kinetic energy on Bi and 11% on Te, and moves the atoms mostly perpendicular to c. Bi moves furthest.", "The displacements are unsettled and may be far off, and the sums at 50 to 200 K are less sure than the rest, since they rest on the longest waves, which the interpolation makes too soft.", "It's calculated as a metal, without LO–TO splitting, so if the real crystal has a gap, the top of each band of modes may be too low.", "The dispersion's lines are in the reciprocal axes of the conventional cell, and run from Γ up to the wave that doubles the primitive cell. A point with * is interpolated, which is least sure for the lowest branches, and can make a real mode imaginary. Here the interpolation may well make the lowest modes too soft.", "The remaining notes are on the crystal's structure and ground state.", "Spin–orbit coupling takes the ground state's density of states at the Fermi level from 0.00 to 0.04 per eV per atom."]}, "run_times": {"this_property": ["r²SCAN single point, 3 runs (8 atoms): from 17 s (576 k-points) to 32 s (1,600 k-points) on 4 vCPUs (AMD EPYC), summing to 76 s.", "r²SCAN single point, 38 runs: from 19 s (8 atoms, 576 k-points) to 8.8 min (48 atoms, 120 k-points) on 16 vCPUs (AMD EPYC), summing to 79 min.", "phonopy, phonon spectrum and thermal properties from given force constants (8 atoms): 2 s on 4 vCPUs (AMD EPYC).", "phonopy, phonon density of states from given force constants (8 atoms): 2 s on 4 vCPUs (AMD EPYC).", "phonopy, phonon dispersion from given force constants (8 atoms): 3 s on 4 vCPUs (AMD EPYC).", "Together these used 21 vCPU-hours."]}}